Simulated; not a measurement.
{"formula": "Y8Ge5As", "space_group": "I-4", "property": "magnetic ground state among collinear orders", "method": {"name": "r²SCAN", "program": "dft", "known_error": "On metals with no moment on V to Ni or in an f shell in our tests, it told rightly whether a magnet has a net moment or is an antiferromagnet in 4 of 7, gave moments to 7 of 18 that have no magnetic order, and made weak magnets' moments several times too large. Its competing phases and elements may have used any of our builds. Put on one zero, their energies agreed within 0.13 meV per atom in nine of ten, but about one magnetic run in fifty ended in another state."}, "notes": ["The moments are spins alone, and a site's is that within a sphere whose radius is about 0.4 of its atom's shortest bond.", "A label such as Y1 counts that element's sites, in the structure's order.", "The polarisation is averaged over about 0.1 eV.", "This is the lowest state found from two collinear starts."], "caution": "Some of these results are doubtful; see the notes after them.", "values": {"magnetic_order": "ferromagnetic", "kind_of_order_is_decided_in_this_method": false, "net_moment_μB_per_formula_unit": 0.48, "magnetisation_T": 0.016, "site_moments_μB": {"Y1": 0.03}, "spin_polarisation_at_fermi_level_percent": 25}, "structure": {"cell": {"a": 8.82, "c": 8.83}, "sites": [["Y", "8g", 0.0657, 0.1842, 0.3094], ["Y", "8g", 0.0664, 0.3146, 0.9388], ["Ge", "2a", 0, 0, 0], ["Ge", "8g", 0.1257, 0.2498, 0.6241], ["As", "2c", 0, 0.5, 0.25]], "relaxed_in": "r²SCAN", "starting_structure": "a calculated one from the Alexandria database"}, "ground_state": {"method": "r²SCAN", "program": "dft", "energy_above_hull_meV_per_atom": 27}, "notes_on_the_results": {"notes": ["The magnetic order is undecided, since no order with opposed spins was tried. The values are for parallel spins. DFT often gives a metal weak moments that the real one lacks, so this one's may not be real."]}}